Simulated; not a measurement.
{"formula": "C8H12CuN4O6V2", "space_group": "P2_1/c", "property": "relaxed structure and formation energy", "method": {"name": "r²SCAN+rVV10", "program": "dft", "known_error": "On molecular and organic crystals with hydrogen in our tests, none with a Hubbard U, it put 14 formation energies 0.1 eV per atom below their measured enthalpies, and made volumes 5% too small, on average. Its competing phases and elements may have used any of our builds. Put on one zero, their energies agreed within 0.13 meV per atom in nine of ten, but about one magnetic run in fifty ended in another state."}, "notes": ["The hull is built from a list of measured and predicted phases of these elements, in the same method. Most of those were relaxed by a learned potential and then loosely by DFT, which in a few left the potential's cell as it was.", "In our tests the cohesive energies of 22 transition metals missed by 0.4 eV per atom on average, and a compound carries its elements' errors in proportion.", "The formation energy leaves out zero-point energy, which matters with so much hydrogen.", "An organic compound can lie far above the hull and still keep, since its bonds change only over high barriers.", "The groups are judged by their atoms' distances, and leave out bonds to metals.", "A label such as C1 counts that element's sites, in the structure's order.", "Our list of phases has no other structure of this formula, so none was compared.", "r²SCAN binds monovalent Cu in oxides too weakly against divalent Cu and the metal, by about 0.1 eV for each Cu atom in our test against measurement. So it makes Cu₂O unstable against CuO and Cu, though the real one is stable.", "Without a U, the gap in r²SCAN+rVV10 of a compound with moments on an open d shell can be several times too narrow.", "r²SCAN+rVV10 can choose the wrong magnetic order, or give one to a crystal that really has none."], "caution": "Some of these results are doubtful; see the notes after them.", "values": {"formation_energy_eV_per_atom": -0.647, "energy_above_hull_meV_per_atom": 178, "cohesive_energy_eV_per_atom": 4.89, "band_gap_eV": 1.78, "gap_is_direct": false, "least_direct_gap_eV": 1.94, "density_g_per_cm3": 2.14, "volume_Å3_per_atom": 10.01, "magnetic_order": "ferromagnetic", "kind_of_order_is_decided_in_this_method": false, "net_moment_μB_per_formula_unit": 1.0, "covalent_groups_of_non_metals_per_formula_unit": {"C4H6N2": 2}, "dimensions_of_bonding": 2, "is_polar": false, "nearest_neighbours_Å": {"C–H": 1.08, "C–N": 1.33, "V–O": 1.61, "Cu–O": 1.91}, "neighbours": {"Cu": "2 O at 1.91 Å and 2 N at 1.96 Å [CuO₂N₂ square]", "V": "4 O at 1.61 to 1.80 Å [VO₄ tetrahedron, uneven bonds]", "C1 and C3": "1 H at 1.08 Å, 1 C at 1.37 Å and 1 N at 1.37 Å (C–C–N 106 to 109°)", "C2": "1 H at 1.08 Å and 2 N at 1.33 and 1.34 Å (N–C–N 110°)", "C4": "3 H at 1.09 Å and 1 N at 1.45 Å", "O1": "1 V at 1.68 Å and 1 Cu at 1.91 Å (V–O–Cu 141°)", "O2": "2 V at 1.79 and 1.80 Å (134° apart)", "O3": "1 V at 1.61 Å", "N1": "2 C at 1.33 and 1.37 Å (107° apart) and 1 Cu at 1.96 Å", "N2": "3 C (1 at 1.34, 1 at 1.37 and 1 at 1.45 Å)", "H1, H2, H3, H4, H5 and H6": "1 C at 1.08 to 1.09 Å"}, "shortest_distances_of_other_pairs_Å": {"V–V": 3.3, "Cu–V": 3.37}, "lowest_mixture_of_other_formulas": [{"formula": "NH4CH2O2N", "space_group": "Ibam", "share_of_atoms": 0.333, "formation_energy_eV_per_atom": -0.731, "structure_is_from": "the Materials Project"}, {"formula": "C", "share_of_atoms": 0.207}, {"formula": "NH3", "space_group": "P2_13", "share_of_atoms": 0.202, "formation_energy_eV_per_atom": -0.365, "structure_is_from": "the Materials Project"}, {"formula": "V3O5(OH)", "space_group": "P2_1/c", "share_of_atoms": 0.202, "formation_energy_eV_per_atom": -2.485, "structure_is_by_analogy": true}, {"formula": "Cu", "share_of_atoms": 0.03}, {"formula": "C3H6N6", "space_group": "P2_1/c", "share_of_atoms": 0.025, "formation_energy_eV_per_atom": -0.23}], "energy_above_that_mixture_meV_per_atom": 178}, "structure": {"cell": {"a": 7.568, "b": 5.28, "c": 16.891, "beta": 101.69}, "sites": [["Cu", "2a", 0, 0, 0], ["V", "4e", 0.0605, 0.0145, 0.8076], ["C", "4e", 0.2104, 0.5386, 0.9705], ["C", "4e", 0.2675, 0.6588, 0.0959], ["C", "4e", 0.3217, 0.139, 0.5136], ["C", "4e", 0.4701, 0.1824, 0.6613], ["O", "4e", 0.0306, 0.0631, 0.1131], ["O", "4e", 0.0911, 0.7318, 0.7528], ["O", "4e", 0.2546, 0.1481, 0.8368], ["N", "4e", 0.177, 0.7237, 0.0228], ["N", "4e", 0.356, 0.0593, 0.5925], ["H", "4e", 0.1523, 0.543, 0.907], ["H", "4e", 0.2673, 0.76, 0.1512], ["H", "4e", 0.3803, 0.1916, 0.9944], ["H", "4e", 0.3989, 0.1906, 0.7114], ["H", "4e", 0.4042, 0.577, 0.8207], ["H", "4e", 0.4987, 0.6268, 0.3558]], "relaxed_in": "r²SCAN+rVV10", "before_relaxation": {"source": "a measured one from the Crystallography Open Database", "space_group": "P2_1/c", "cell": {"a": 7.743, "b": 5.388, "c": 17.039, "beta": 102.52}, "sites": [["Cu", "2a", 0, 0, 0], ["V", "4e", 0.0608, 0.0171, 0.8069], ["C", "4e", 0.2073, 0.546, 0.9709], ["C", "4e", 0.2607, 0.6555, 0.0956], ["C", "4e", 0.317, 0.1263, 0.5128], ["C", "4e", 0.4636, 0.1774, 0.6601], ["O", "4e", 0.0253, 0.0505, 0.1138], ["O", "4e", 0.0845, 0.7364, 0.753], ["O", "4e", 0.2541, 0.1376, 0.8357], ["N", "4e", 0.1726, 0.7245, 0.023], ["N", "4e", 0.3497, 0.0541, 0.5918], ["H", "4e", 0.1625, 0.5439, 0.9156], ["H", "4e", 0.2602, 0.7422, 0.1428], ["H", "4e", 0.3616, 0.2337, 0.9921], ["H", "4e", 0.3989, 0.2051, 0.7014], ["H", "4e", 0.4355, 0.5747, 0.8192], ["H", "4e", 0.4975, 0.6663, 0.357]]}}, "measured": ["Measured at 298 K: a = 7.743 Å, b = 5.388 Å, c = 17.039 Å and β = 102.52° (Li et al., Crystal Growth & Design, 2015; COD 4516279). The relaxed volume is 4.8% smaller. In the measured cell, the relaxed fractional coordinates put every atom but H within 0.09 Å of its measured place, and every H within 0.27 Å. A measured place of H is often rough, above all where it was found with X-rays, which hardly see H and put it too near the atom that it is bonded to."], "notes_on_the_results": {"notes": ["DFT reaches this structure both by itself and after a learned potential has taken the relaxation's first steps. No distortion of lower symmetry was looked for, except any that an order of spins or orbitals brings, so the crystal may be unstable against one.", "The lowest orders that were compared lie within 1 meV per magnetic atom of each other, so in this method the crystal would order only below about 10 K, if at all, unless other pairs of spins couple more strongly.", "Through its 2 O and 2 N, Cu shares corners with 2 V. Through its 4 O, V shares corners with 1 Cu and 2 V (V–O–V 134°). That count leaves out C.", "The strongest bonds, judged by their lengths, form layers, and the shortest contact between those is O–H at 2.32 Å. Between atoms other than H it is C–C at 3.19 Å.", "The formation energy is relative to fcc Cu, bcc V, graphite, O₂ molecules, N₂ molecules and H₂ molecules.", "The magnetic order is undecided, since the lowest states are too close to rank with confidence.", "The band gap runs from the top of the valence bands at the zone-boundary point k = (0.5, 0, 0) in the majority spin to the bottom of the conduction bands at a point near k = (0.5, 0.19, 0) in the other. At their nearest, the two edges' k-points lie 0.22 Å⁻¹ apart. The least direct gap within one spin lies at the zone-boundary point k = (0.5, 0, 0). Here k is in the reciprocal axes of the conventional cell."]}, "run_times": {"relaxation_and_ground_state": ["The learned potential PET-OMat, first guess at the structure, which DFT may not use (66 atoms): 23 s on 4 vCPUs (AMD EPYC).", "r²SCAN+rVV10 single point, 15 runs: from 8 s (66 atoms, 12 k-points, light settings) to 50 s (132 atoms, 12 k-points, spin-polarised, light settings) on 16 vCPUs, summing to 5.6 min.", "r²SCAN+rVV10 relaxation, 7 runs (spin-polarised): from 21 s (66 atoms, 18 k-points, 2 steps) to 2.5 min (132 atoms, 35 k-points, 2 steps) on 16 vCPUs (AMD EPYC), summing to 7.3 min.", "r²SCAN+rVV10 single point with band energies, 3 runs (66 atoms, 70 k-points, spin-polarised): from 48 s (bands at 15 k-points) to 75 s (bands at 53 k-points) on 16 vCPUs (AMD EPYC), summing to 3.1 min.", "Together these used 4.3 vCPU-hours."]}}